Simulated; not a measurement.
{"formula": "TiPd", "space_group": "Pmma", "property": "relaxed structure and ground state", "method": {"name": "PBEsol", "program": "VASP 6.6.1", "in_general": "The crystal is relaxed with density functional theory in VASP, a plane-wave PAW code, using PBEsol, a GGA functional, with spin. DFT starts from a learned potential's guess (PET-MAD or PET-OMat) where that lies near the starting structure, and from the starting structure too where the guess goes far. A few collinear magnetic orders are tried wherever a moment survives, and the relaxation keeps the starting symmetry unless such an order lowers it. All this is at 0 K, for perfectly ordered crystals, without zero-point energy, spin–orbit coupling, a Hubbard U or long-range dispersion forces. VASP gives the energies, forces and stresses, and our own optimiser moves the atoms and the cell, with the stress corrected for the finite cutoff."}, "structure": {"cell": {"a": 4.529, "b": 2.755, "c": 4.837}, "sites": [["Ti", "2e", 0.25, 0, 0.2008], ["Pd", "2f", 0.25, 0.5, 0.6864]], "relaxed_in": "PBEsol", "starting_structure": "a calculated one from the Materials Project", "before_relaxation": {"space_group": "Pmma", "cell": {"a": 4.57, "b": 2.775, "c": 4.876}, "sites": [["Ti", "2e", 0.25, 0, 0.2025], ["Pd", "2f", 0.25, 0.5, 0.6866]]}}, "values": {"volume_Å3_per_atom": 15.09, "density_g_per_cm3": 8.49, "formation_energy_eV_per_atom": -0.57, "band_gap_eV": 0.0, "magnetic_order": "none"}, "notes_on_the_results": {"notes": ["Relaxed TiPd: space group Pmma, 4 atoms in the primitive cell, 15.09 Å³ per atom, 8.49 g/cm³", "Neighbours: Ti has 8 Pd (4 at 2.71, 2 at 2.72 and 2 at 2.84 Å) and 4 Ti (2 at 2.76 and 2 at 2.98 Å) [anticuboctahedron]. Pd has 8 Ti (4 at 2.71, 2 at 2.72 and 2 at 2.84 Å) and 4 Pd (2 at 2.76 and 2 at 2.89 Å) [anticuboctahedron].", "Formation energy: −0.570 eV per atom, from ω-Ti (space group P6/mmm; PBEsol puts this form 14 meV per atom lower than hcp Ti) and fcc Pd (space group Fm-3m, ferromagnetic in PBEsol, unlike the real metal).", "Magnetism: no moments. No lower state came from starting with parallel or opposed spins. The first, coarse run had moments, which died in the relaxation.", "Band gap (PBEsol): none, so it is a metal. The density of states at the Fermi level, averaged over about 0.1 eV, is 1.12 per eV per atom."]}, "run_times": {"this_calculation": ["VASP, PBEsol single point, 9 runs (light settings): from 14 s (4 atoms, 400 k-points) to 1.8 min (8 atoms, 192 k-points, spin-polarised) on 16 vCPUs, summing to 6.1 min.", "The learned potential PET-OMat, finite-difference Hessian to precondition DFT's relaxation, 3 runs (4 atoms): 8 to 10 s each on 4 vCPUs (AMD EPYC), summing to 28 s.", "VASP, PBEsol relaxation, 3 runs (4 atoms, 3 steps): from 92 s (320 k-points, spin-polarised) to 3.7 min (1,792 k-points) on 16 vCPUs (AMD EPYC), summing to 6.8 min.", "VASP, PBEsol single point with band energies (4 atoms, 672 k-points, bands at 320 k-points): 61 s on 16 vCPUs (Intel Xeon).", "Together these used 3.7 vCPU-hours."]}}